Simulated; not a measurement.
{"formula": "NaLaW2O8", "space_group": "I-4", "property": "electric field gradients and quadrupole couplings", "method": {"name": "r²SCAN", "program": "dft", "known_error": "In our tests on 74 crystals, 83 quadrupole couplings of various elements lay typically 10% from the measured ones, and within 25% four times in five, though small ones can be far off."}, "notes": ["The gradients are for atoms at rest. Vzz is the tensor's principal value of largest size. A coupling is the size of eQVzz/h, for the isotope's tabulated quadrupole moment Q (Stone, IAEA, INDC(NDS)-0833, 2021). A site's number counts its element's sites in the structure's order.", "Spin–orbit coupling is left out, which can move the gradients at and beside W. In our tests it moved some heavy elements' by next to nothing, and Bi's in Bi₂Se₃ by over half.", "We haven't compared a gradient at W1 and W2 with measurement, so the known error doesn't cover it.", "The remaining notes are on the crystal's structure and ground state.", "In a wide-gap oxide of Ti, V, Nb, Ta, Mo or W, the gap in r²SCAN is typically 0 to 15% below the measured edge of absorption, by our tests."], "structure": {"cell": {"a": 5.362, "c": 11.568}, "sites": [["Na", "2a", 0, 0, 0], ["La", "2c", 0, 0.5, 0.25], ["W", "2b", 0, 0, 0.5], ["W", "2d", 0, 0.5, 0.75], ["O", "8g", 0.1449, 0.2344, 0.4132], ["O", "8g", 0.1498, 0.7375, 0.8333]], "relaxed_in": "r²SCAN", "starting_structure": "a calculated one from the Materials Project"}, "values": {"sites": {"Na": {"Vzz_1e21_V_per_m2": -0.32, "asymmetry": 0.0, "Vzz_axis": "along c", "isotope": "23Na", "quadrupole_coupling_size_MHz": 0.803, "highest_NQR_line_MHz": 0.401}, "La": {"Vzz_1e21_V_per_m2": -7.58, "asymmetry": 0.0, "isotope": "139La", "quadrupole_coupling_size_MHz": 37.7, "highest_NQR_line_MHz": 8.09}, "W1": {"Vzz_1e21_V_per_m2": 6.32, "asymmetry": 0.0}, "W2": {"Vzz_1e21_V_per_m2": 19.1, "asymmetry": 0.0}, "O1": {"Vzz_1e21_V_per_m2": 2.38, "asymmetry": 0.35, "isotope": "17O", "quadrupole_coupling_size_MHz": 1.47, "highest_NQR_line_MHz": 0.432}, "O2": {"Vzz_1e21_V_per_m2": 2.28, "asymmetry": 0.34, "isotope": "17O", "quadrupole_coupling_size_MHz": 1.41, "highest_NQR_line_MHz": 0.414}}}, "ground_state": {"method": "r²SCAN", "program": "dft", "energy_above_hull_meV_per_atom": 0, "magnetic_order": "none"}, "run_times": {"this_property": ["r²SCAN single point with electric field gradients (12 atoms, 245 k-points): 22 s on 4 vCPUs (Intel Xeon)."]}}